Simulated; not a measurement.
{"formula": "AgCu2GeF8", "space_group": "P-1", "property": "band gap", "method": {"name": "HSE06, without phonons or spin–orbit coupling", "program": "dft", "known_error": "In our tests on 44 magnetic insulators of 3d metals, HSE06 missed the measured gap, mostly an edge of absorption, by 0.7 eV on average, and was usually too wide."}, "notes": ["The least direct gap is taken within one spin.", "HSE06's band edges were sought on its k-mesh, at points where the ground state's bands lie at or near their edges, and where its own levels pointed to a narrower gap. So a place that symmetry doesn't fix is usually taken from those bands, and is only rough.", "Coordinates of k are in the reciprocal axes of the conventional cell.", "The remaining notes are on the crystal's structure and ground state.", "Without a U, r²SCAN can turn an insulating oxide or halide with moments into a metal.", "r²SCAN can give a metal moments that are too large, or that the real one lacks, and can choose the wrong order."], "caution": "The crystal's structure or ground state is in some doubt; see the notes after the results.", "structure": {"cell": {"a": 4.558, "b": 4.957, "c": 7.105, "alpha": 77.58, "beta": 82.79, "gamma": 82.65}, "sites": [["Ag", "1a", 0, 0, 0], ["Cu", "2i", 0.404, 0.4954, 0.2171], ["Ge", "1b", 0, 0, 0.5], ["F", "2i", 0.1948, 0.8149, 0.7016], ["F", "2i", 0.2641, 0.8426, 0.3324], ["F", "2i", 0.2242, 0.2853, 0.4657], ["F", "2i", 0.3571, 0.2991, 1.0018]], "relaxed_in": "r²SCAN", "starting_structure": "a calculated one from the Alexandria database"}, "values": {"band_gap_eV": 0.51, "gap_type": "indirect", "valence_top_at": "zone-boundary point k = (0, 0.5, 0)", "conduction_bottom_at": "near k = (0.25, 0.31, −0.23)", "least_direct_gap_eV": 0.55, "least_direct_gap_at": "near k = (0.19, 0.31, −0.18)", "sizes_of_the_largest_moments_within_atomic_spheres_μB": {"Cu": 0.43}}, "ground_state": {"method": "r²SCAN", "program": "dft", "energy_above_hull_meV_per_atom": 80, "band_gap_eV": 0.0, "magnetic_order": "ferromagnetic", "kind_of_order_is_decided_in_this_method": false}, "notes_on_the_results": {"notes": ["Both edges belong to the minority spin.", "The structure was relaxed as a metal's, since r²SCAN leaves it no gap.", "The remaining notes are on the crystal's structure and ground state.", "The magnetic order is undecided, since the lowest states are too close to rank with confidence.", "The ground state's Fermi level lies about 0.2 eV above a gap of about 0.9 eV, with 1 electron between them for every 12 atoms, and about 0.2 eV below a gap of about 0.6 eV, with 1 hole between them for every 12 atoms."]}, "run_times": {"this_property": ["HSE06 single point with band energies, 2 runs (12 atoms, 108 k-points, spin-polarised): 66 s (bands at 6 k-points) and 80 s (bands at 14 k-points) on 16 vCPUs (AMD EPYC).", "PBEsol+U single point, 2 runs (12 atoms, 18 k-points, spin-polarised): 8 to 9 s each on 4 vCPUs (AMD EPYC).", "PBEsol+U search for the lowest filling of the orbitals (12 atoms, 18 k-points, spin-polarised, light settings): 30 s on 4 vCPUs (AMD EPYC).", "HSE06 single point with band energies (12 atoms, 108 k-points, bands at 6 k-points, spin-polarised): 7.9 min on 16 vCPUs (AMD EPYC).", "Together these used 2.8 vCPU-hours."]}}